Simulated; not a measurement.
{"formula": "Ba2SmInSe5", "space_group": "Cmc2_1", "property": "relaxed structure and ground state", "method": {"name": "optB86b-vdW", "program": "VASP 6.6.1", "in_general": "The crystal is relaxed with density functional theory in VASP, a plane-wave PAW code, using optB86b-vdW, a nonlocal van der Waals functional, with spin. DFT starts from a learned potential's guess (PET-MAD or PET-OMat) where that lies near the starting structure, and from the starting structure too where the guess goes far. A few collinear magnetic orders are tried wherever a moment survives, and the relaxation keeps the starting symmetry unless such an order lowers it. All this is at 0 K, for perfectly ordered crystals, without zero-point energy, spin–orbit coupling or a Hubbard U. VASP gives the energies, forces and stresses, and our own optimiser moves the atoms and the cell, with the stress corrected for the finite cutoff.", "caveats": ["Sm's empty 4f level may really lie below the conduction band, and narrow the gap.", "Holding 4f in the core can leave false steps in formation energy against La and Lu, which keep it in the valence. We haven't measured them in optB86b-vdW. A frozen 4f shell overstates the lanthanides' contraction. In our r²SCAN tests against measured cells, insulators' volumes were typically 2% too large with Pr or Nd and 1 to 2% too small with Dy to Tm, against 0.5% too large with Y, La or Lu.", "Our PAW files hold the 4f electrons of Sm in the core, as those of a trivalent ion, so its 4f moments and levels are left out unless a method treats that shell by name."]}, "notes": ["Sm is calculated as trivalent, with its 4f electrons held in the core, so their moment and levels are left out."], "values": {"volume_Å3_per_atom": 29.93, "density_g_per_cm3": 5.76, "formation_energy_eV_per_atom": -1.692, "band_gap_eV": 0.98, "least_direct_gap_eV": 0.98, "magnetic_order_without_4f_moments": "none"}, "structure": {"cell": {"a": 4.305, "b": 18.862, "c": 13.27}, "sites": [["Ba", "4a", 0, 0.1168, 0], ["Ba", "4a", 0, 0.1313, 0.3683], ["Sm", "4a", 0, 0.2111, 0.6663], ["In", "4a", 0, 0.4498, 0.2444], ["Se", "4a", 0, 0.0482, 0.6286], ["Se", "4a", 0, 0.2911, 0.0215], ["Se", "4a", 0, 0.3139, 0.3184], ["Se", "4a", 0, 0.3598, 0.6819], ["Se", "4a", 0, 0.4944, 0.9195]], "relaxed_in": "optB86b-vdW", "starting_structure": "a measured one from the Crystallography Open Database", "before_relaxation": {"space_group": "Cmc2_1", "cell": {"a": 4.287, "b": 18.805, "c": 13.25}, "sites": [["Ba", "4a", 0, 0.1162, 0], ["Ba", "4a", 0, 0.1312, 0.3675], ["Sm", "4a", 0, 0.2108, 0.6642], ["In", "4a", 0, 0.4486, 0.2447], ["Se", "4a", 0, 0.0481, 0.6324], ["Se", "4a", 0, 0.291, 0.0208], ["Se", "4a", 0, 0.3143, 0.3153], ["Se", "4a", 0, 0.3588, 0.6814], ["Se", "4a", 0, 0.4948, 0.9163]]}}, "measured": ["Measured at 153 K: a = 4.287 Å, b = 18.805 Å and c = 13.250 Å (Yin et al., Inorganic Chemistry, 2012; COD 4329520). The relaxed volume is 0.9% larger. In the measured cell, the relaxed fractional coordinates put every atom within 0.06 Å of its measured place."], "notes_on_the_results": {"notes": ["Relaxed Ba₂SmInSe₅: space group Cmc2_1, 18 atoms in the primitive cell, 29.93 Å³ per atom, 5.76 g/cm³", "Neighbours: Ba1 and Ba2 have 8 Se at 3.26 to 3.79 Å. Sm has 6 Se at 2.81 to 3.11 Å [SmSe₆ octahedron, uneven bonds, angles 83 to 96°]. In has 4 Se (1 at 2.55, 2 at 2.64 and 1 at 2.75 Å) [InSe₄, with angles of 93, 103, 109 and 122°]. Se1 has 2 In at 2.64 Å (109° apart), 1 Sm at 3.11 Å and 2 Ba at 3.55 and 3.79 Å. Se2 has 2 Sm at 2.89 Å (96° apart) and 3 Ba at 3.30 Å. Se3 has 1 In at 2.75 Å, 2 Sm at 2.99 Å and 3 Ba (2 at 3.49 and 1 at 3.51 Å). Se4 has 1 Sm at 2.81 Å and 4 Ba (2 at 3.26 and 2 at 3.28 Å). Se5 has 1 In at 2.55 Å and 4 Ba (2 at 3.27 and 2 at 3.33 Å). The shortest Sm–In distance is 3.86 Å.", "Formation energy: −1.692 eV per atom, from bcc Ba (space group Im-3m), rhombohedral Sm (space group R-3m), tetragonal In (space group I4/mmm) and trigonal Se (space group P3_121).", "Holding 4f in the core can leave false steps in formation energy against La and Lu, which keep it in the valence. We haven't measured them in optB86b-vdW. A frozen 4f shell overstates the lanthanides' contraction. In our r²SCAN tests against measured cells, insulators' volumes were typically 2% too large with Pr or Nd and 1 to 2% too small with Dy to Tm, against 0.5% too large with Y, La or Lu. Sm's empty 4f level may really lie below the conduction band, and narrow the gap.", "Magnetism: no moments survive from a start with parallel spins. Sm's 4f moment is left out, since its 4f electrons are held in the core.", "Band gap (optB86b-vdW): 0.98 eV, direct, at Γ."]}, "run_times": {"this_calculation": ["The learned potential PET-OMat, first guess at the structure, which DFT may not use (18 atoms): 9 s on 4 vCPUs (AMD EPYC).", "VASP, optB86b-vdW single point, 3 runs (18 atoms): from 90 s (10 k-points, spin-polarised, light settings) to 2.8 min (81 k-points) on 32 vCPUs, summing to 6.9 min.", "The learned potential PET-OMat, finite-difference Hessian to precondition DFT's relaxation, 2 runs (18 atoms): 9 s each on 4 vCPUs (Intel Xeon).", "VASP, optB86b-vdW relaxation, 2 runs (18 atoms): 3.5 min (10 k-points, 4 steps) and 4.0 min (20 k-points, 3 steps) on 32 vCPUs (AMD EPYC).", "VASP, optB86b-vdW single point with band energies (18 atoms, 81 k-points, bands at 73 k-points): 7.7 min on 32 vCPUs (AMD EPYC).", "Together these used 12 vCPU-hours."]}}